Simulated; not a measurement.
{"formula": "Ca3V2O8", "space_group": "C2/m", "property": "shifts of the vibrations at Γ with pressure", "method": {"name": "harmonic modes at Γ, from force constants by perturbation theory in r²SCAN, in cells with 2% less and more volume, with the shape and atoms relaxed", "program": "The DFT code, with our own scripts for the modes and their slopes", "known_error": "In our tests on 14 insulators without moments, half of 62 measured slopes, all under 10 cm⁻¹ per GPa, were met within 0.4, and nine in ten within 1.1."}, "notes": ["A Grüneisen parameter is −d ln ν/d ln V, and a slope is that times the frequency over the bulk modulus, both at zero pressure and 0 K.", "A line whose frequency is imaginary or zero is given no shift.", "Under 50 cm⁻¹ neither a Grüneisen parameter nor a slope counts as a value, since a small error in the forces can change them much.", "In our tests, two codes' Grüneisen parameters differed by up to 0.15 for lines above 170 cm⁻¹, and mostly by up to 0.4 for those from 90 to 150, and none under 90 was compared. For a line near 90 cm⁻¹ that pressure softens fast, they were −5.9 and −4.4.", "Polar modes are taken at their transverse frequencies.", "The cell's angles change too, so the axes' changes needn't add up to the volume's.", "A negative frequency is an imaginary one.", "Wavevectors q are in the reciprocal axes of the conventional cell.", "The remaining notes are on the crystal's structure and ground state.", "In our tests on thirteen oxides of pentavalent V, the gap in r²SCAN was from 13% narrower than the measured one to 30% wider, and more often wider."], "caution": "Some of these results are doubtful; see the notes after them.", "values": {"highest_mode_slope_cm-1_per_GPa": null, "highest_mode_gruneisen_parameter": null, "least_gruneisen_parameter_of_modes_from_50_cm-1": null, "modes": [{"frequency_cm-1": -54, "symmetry": "Bg", "allowed_in": "Raman", "gruneisen_parameter": null, "slope_cm-1_per_GPa": null, "kinetic_energy_and_motion": "O 85%; turns VO₄ groups"}, {"frequency_cm-1": 46, "symmetry": "Bu", "allowed_in": "infrared", "gruneisen_parameter": null, "slope_cm-1_per_GPa": null, "kinetic_energy_and_motion": "Ca 54%, O 45%"}, {"frequency_cm-1": 48, "symmetry": "Au", "allowed_in": "infrared", "gruneisen_parameter": null, "slope_cm-1_per_GPa": null, "kinetic_energy_and_motion": "O 61%, Ca 39%"}, {"frequency_cm-1": 63, "symmetry": "Au", "allowed_in": "infrared", "gruneisen_parameter": null, "slope_cm-1_per_GPa": null, "kinetic_energy_and_motion": "Ca 55%, O 45%"}, {"frequency_cm-1": 131, "symmetry": "Bg", "allowed_in": "Raman", "gruneisen_parameter": null, "slope_cm-1_per_GPa": null, "kinetic_energy_and_motion": "O 68%, Ca 26%"}, {"frequency_cm-1": 134, "symmetry": "Ag", "allowed_in": "Raman", "gruneisen_parameter": null, "slope_cm-1_per_GPa": null, "kinetic_energy_and_motion": "O 46%, V 43%; shifts VO₄ groups"}, {"frequency_cm-1": 140, "symmetry": "Au", "allowed_in": "infrared", "gruneisen_parameter": null, "slope_cm-1_per_GPa": null, "kinetic_energy_and_motion": "O 66%, Ca 33%"}, {"frequency_cm-1": 141, "symmetry": "Bg", "allowed_in": "Raman", "gruneisen_parameter": null, "slope_cm-1_per_GPa": null, "kinetic_energy_and_motion": "O 73%, V 27%; shifts VO₄ groups"}, {"frequency_cm-1": 143, "symmetry": "Bu", "allowed_in": "infrared", "gruneisen_parameter": null, "slope_cm-1_per_GPa": null, "kinetic_energy_and_motion": "Ca 73%, O 21%"}, {"frequency_cm-1": 158, "symmetry": "Ag", "allowed_in": "Raman", "gruneisen_parameter": null, "slope_cm-1_per_GPa": null, "kinetic_energy_and_motion": "O 75%, V 17%; turns VO₄ groups"}, {"frequency_cm-1": 176, "symmetry": "Bg", "allowed_in": "Raman", "gruneisen_parameter": null, "slope_cm-1_per_GPa": null, "kinetic_energy_and_motion": "Ca 53%, O 35%"}, {"frequency_cm-1": 176, "symmetry": "Bu", "allowed_in": "infrared", "gruneisen_parameter": null, "slope_cm-1_per_GPa": null, "kinetic_energy_and_motion": "O 50%, Ca 45%"}, {"frequency_cm-1": 191, "symmetry": "Ag", "allowed_in": "Raman", "gruneisen_parameter": null, "slope_cm-1_per_GPa": null, "kinetic_energy_and_motion": "O 42%, Ca 40%, V 18%"}, {"frequency_cm-1": 219, "symmetry": "Ag", "allowed_in": "Raman", "gruneisen_parameter": null, "slope_cm-1_per_GPa": null, "kinetic_energy_and_motion": "Ca 81%"}, {"frequency_cm-1": 237, "symmetry": "Au", "allowed_in": "infrared", "gruneisen_parameter": null, "slope_cm-1_per_GPa": null, "kinetic_energy_and_motion": "O 65%, Ca 33%; turns VO₄ groups"}, {"frequency_cm-1": 244, "symmetry": "Bu", "allowed_in": "infrared", "gruneisen_parameter": null, "slope_cm-1_per_GPa": null, "kinetic_energy_and_motion": "Ca 71%, O 21%"}, {"frequency_cm-1": 293, "symmetry": "Ag", "allowed_in": "Raman", "gruneisen_parameter": null, "slope_cm-1_per_GPa": null, "kinetic_energy_and_motion": "Ca 54%, O 23%, V 23%"}, {"frequency_cm-1": 297, "symmetry": "Bu", "allowed_in": "infrared", "gruneisen_parameter": null, "slope_cm-1_per_GPa": null, "kinetic_energy_and_motion": "Ca 74%, O 17%"}, {"frequency_cm-1": 326, "symmetry": "Ag", "allowed_in": "Raman", "gruneisen_parameter": null, "slope_cm-1_per_GPa": null, "kinetic_energy_and_motion": "O 94%; bends VO₄ groups"}, {"frequency_cm-1": 333, "symmetry": "Bg", "allowed_in": "Raman", "gruneisen_parameter": null, "slope_cm-1_per_GPa": null, "kinetic_energy_and_motion": "O 96%; bends VO₄ groups"}, {"frequency_cm-1": 355, "symmetry": "Bu", "allowed_in": "infrared", "gruneisen_parameter": null, "slope_cm-1_per_GPa": null, "kinetic_energy_and_motion": "O 69%, V 19%; bends VO₄ groups"}, {"frequency_cm-1": 364, "symmetry": "Au", "allowed_in": "infrared", "gruneisen_parameter": null, "slope_cm-1_per_GPa": null, "kinetic_energy_and_motion": "O 65%, V 29%; bends VO₄ groups"}, {"frequency_cm-1": 381, "symmetry": "Bu", "allowed_in": "infrared", "gruneisen_parameter": null, "slope_cm-1_per_GPa": null, "kinetic_energy_and_motion": "O 74%, V 25%; bends VO₄ groups"}, {"frequency_cm-1": 383, "symmetry": "Bu", "allowed_in": "infrared", "gruneisen_parameter": null, "slope_cm-1_per_GPa": null, "kinetic_energy_and_motion": "O 93%; bends VO₄ groups"}, {"frequency_cm-1": 396, "symmetry": "Au", "allowed_in": "infrared", "gruneisen_parameter": null, "slope_cm-1_per_GPa": null, "kinetic_energy_and_motion": "O 100%; bends VO₄ groups"}, {"frequency_cm-1": 404, "symmetry": "Ag", "allowed_in": "Raman", "gruneisen_parameter": null, "slope_cm-1_per_GPa": null, "kinetic_energy_and_motion": "O 82%, V 18%; bends VO₄ groups"}, {"frequency_cm-1": 407, "symmetry": "Bg", "allowed_in": "Raman", "gruneisen_parameter": null, "slope_cm-1_per_GPa": null, "kinetic_energy_and_motion": "O 79%, V 19%; bends VO₄ groups"}, {"frequency_cm-1": 456, "symmetry": "Ag", "allowed_in": "Raman", "gruneisen_parameter": null, "slope_cm-1_per_GPa": null, "kinetic_energy_and_motion": "O 90%; bends VO₄ groups"}, {"frequency_cm-1": 784, "symmetry": "Bu", "allowed_in": "infrared", "gruneisen_parameter": null, "slope_cm-1_per_GPa": null, "kinetic_energy_and_motion": "O 67%, V 33%; stretches V–O antisymmetrically"}, {"frequency_cm-1": 786, "symmetry": "Ag", "allowed_in": "Raman", "gruneisen_parameter": null, "slope_cm-1_per_GPa": null, "kinetic_energy_and_motion": "O 67%, V 33%; stretches V–O antisymmetrically"}, {"frequency_cm-1": 788, "symmetry": "Bg", "allowed_in": "Raman", "gruneisen_parameter": null, "slope_cm-1_per_GPa": null, "kinetic_energy_and_motion": "O 64%, V 36%; stretches V–O antisymmetrically"}, {"frequency_cm-1": 801, "symmetry": "Au", "allowed_in": "infrared", "gruneisen_parameter": null, "slope_cm-1_per_GPa": null, "kinetic_energy_and_motion": "O 63%, V 36%; stretches V–O antisymmetrically"}, {"frequency_cm-1": 853, "symmetry": "Bu", "allowed_in": "infrared", "gruneisen_parameter": null, "slope_cm-1_per_GPa": null, "kinetic_energy_and_motion": "O 84%, V 16%; stretches V–O"}, {"frequency_cm-1": 877, "symmetry": "Ag", "allowed_in": "Raman", "gruneisen_parameter": null, "slope_cm-1_per_GPa": null, "kinetic_energy_and_motion": "O 78%, V 22%; stretches V–O"}, {"frequency_cm-1": 907, "symmetry": "Ag", "allowed_in": "Raman", "gruneisen_parameter": null, "slope_cm-1_per_GPa": null, "kinetic_energy_and_motion": "O 88%; stretches V–O"}, {"frequency_cm-1": 932, "symmetry": "Bu", "allowed_in": "infrared", "gruneisen_parameter": null, "slope_cm-1_per_GPa": null, "kinetic_energy_and_motion": "O 86%; stretches V–O"}], "bulk_modulus_GPa": 68, "percent_change_of_axes_for_1_percent_of_volume": {"a": 0.8, "b": 0.26, "c": -0.22}}, "measured": ["Measured on Ca3V2O8 (trigonal whitlockite-related, R3c): bulk modulus 69 GPa (296 K, high-pressure synchrotron powder XRD)."], "structure": {"cell": {"a": 9.819, "b": 5.498, "c": 6.838, "beta": 114.37}, "sites": [["Ca", "2a", 0, 0, 0], ["Ca", "4i", 0.1763, 0, 0.5851], ["V", "4i", 0.3943, 0, 0.2079], ["O", "4i", 0.2577, 0, 0.3055], ["O", "4i", 0.3177, 0, 0.9387], ["O", "8j", -0.0013, 0.2407, 0.2947]], "relaxed_in": "r²SCAN", "starting_structure": "a calculated one from the Materials Project"}, "ground_state": {"method": "r²SCAN", "program": "dft", "energy_above_hull_meV_per_atom": 0, "magnetic_order": "none"}, "notes_on_the_results": {"notes": ["An imaginary frequency means that in r²SCAN the crystal would distort along that vibration. Moving the atoms along the vibration at 54i cm⁻¹ would lower the space group to P-1.", "No shift counts as a value, since the structure is unstable as calculated.", "Its harmonic spectrum, by frozen waves, has a mode of 80i cm⁻¹ at q = (0, 0, 1/2), so the crystal may distort at 0 K, and all of this is for the undistorted structure."]}, "run_times": {"this_property": ["r²SCAN relaxation in a fixed cell, 9 runs (13 atoms, 245 k-points): from 10 s (2 steps) to 24 s (6 steps) on 16 vCPUs (AMD EPYC), summing to 3.0 min.", "r²SCAN DFPT Γ-point phonons with their ground state, 3 runs (13 atoms, 60 k-points): 1.9 to 2.5 min each on 16 vCPUs (AMD EPYC), summing to 6.3 min.", "Together these used 2.5 vCPU-hours."]}}